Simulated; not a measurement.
{"formula": "Ba5Sb5As2", "space_group": "C2/m", "property": "orbital make-up of the electronic states", "method": {"name": "r²SCAN+rVV10, with Löwdin's projections of the states", "program": "our DFT code", "known_error": "In our tests on 61 crystals, our DFT code and VASP agreed within 0.05 eV on a centre and 1 point on a share nine times in ten, but another choice of orbitals often changes a share by 10 to 60% of itself, and typically moves a centre by 0.1 eV, or by 0.3 for an early metal's d and 0.7 for a metal's p."}, "notes": ["Our DFT code projects the states on free atoms' orbitals, made orthogonal by Löwdin's method, and our own script averages over energy, so counts and shares are approximate.", "A shell's centre is the mean energy of the middle 80% of its filled states, over all its element's atoms, and its marks are the means around their 10% and 90% points. Its count includes its share of the bonds, so a formally empty shell has one too.", "Energies are from the Fermi level, and states are counted down to −17 eV. A shell may have gaps between its marks, so its centre is a mean and needn't be a level. Weight in a distant band can pull a mark far out, and the centre too.", "Densities of states are of both spins, and are converged to about 5%, except beside narrow peaks and in dips. Those at the Fermi level are averaged over about 0.1 eV, so beside a steep edge they take in its tail.", "The rest of the states lies in shells that aren't named, such as most elements' outer s, or in no orbital, as between the atoms. Most metals' empty p shells aren't projected on, so their neighbours' counts and shares take in part of that weight.", "The empty d shell of Ba is projected on for the shares, and not for the counts.", "The d shell of Ba is wide enough to take in part of the neighbours' states, so its weight at the Fermi level can be too high.", "These states are calculated without spin–orbit coupling, which would split Ba 5p and Sb 5p."], "structure": {"cell": {"a": 17.149, "b": 4.798, "c": 12.806, "beta": 126.58}, "sites": [["Ba", "2a", 0, 0, 0], ["Ba", "4i", 0.308, 0, 0.4182], ["Ba", "4i", 0.3769, 0, 0.1861], ["Sb", "2c", 0, 0, 0.5], ["Sb", "4i", 0.0573, 0, 0.3142], ["Sb", "4i", 0.3005, 0, 0.8664], ["As", "4i", 0.3732, 0, 0.7275]], "relaxed_in": "r²SCAN+rVV10", "starting_structure": "a calculated one from the Alexandria database"}, "values": {"filled_shells": {"Ba 5p": {"electrons_per_atom": 6.0, "centre_eV": -13.93, "lower_mark_eV": -14.3, "upper_mark_eV": -13.4}, "Sb 5s": {"electrons_per_atom": 1.8, "centre_eV": -8.87, "lower_mark_eV": -11.0, "upper_mark_eV": -5.8}, "Sb 5p": {"electrons_per_atom": 4.1, "centre_eV": -2.15, "lower_mark_eV": -5.6, "upper_mark_eV": -0.6}, "As 4s": {"electrons_per_atom": 1.8, "centre_eV": -10.84, "lower_mark_eV": -12.6, "upper_mark_eV": -4.6}, "As 4p": {"electrons_per_atom": 3.8, "centre_eV": -3.14, "lower_mark_eV": -7.0, "upper_mark_eV": -1.0}}, "states_at_the_fermi_level_per_eV_per_atom": 0.39, "mean_states_per_eV_per_atom_in_ranges_from_the_fermi_level": {"−1.5 to 0 eV": 0.56, "−0.3 to 0 eV": 0.39, "0 to 0.3 eV": 0.36, "0 to 1.5 eV": 0.41}, "shares_at_the_fermi_level_percent": {"Sb 5p": 52, "Ba 5d": 21, "As 4p": 11, "As 4s": 6, "Sb 5s": 3, "the rest": 6}, "states_at_the_fermi_level_per_eV_per_atom_of_its_element": {"Ba 5d": 0.2, "Sb 5s": 0.03, "Sb 5p": 0.49, "As 4s": 0.14, "As 4p": 0.26}}, "ground_state": {"method": "r²SCAN+rVV10", "program": "our DFT code", "energy_above_hull_meV_per_atom": 113, "magnetic_order": "none"}, "notes_on_the_results": {"notes": ["Within 1.5 eV of the Fermi level the density of states, per eV and atom and averaged over about 0.1 eV, is highest (0.81) at −1.10 eV. It stays above half of that from −2.93 to −0.48 eV, which reaches beyond those 1.5 eV. Within 1.5 eV of the Fermi level it is lowest (0.30) at +0.70 eV."]}, "run_times": {"this_property": ["Our DFT code, r²SCAN+rVV10 single point with density of states, 2 runs (12 atoms, 8×8×8 k-mesh, 15×15×15 k-mesh for the density of states): 3.4 to 5.5 min each on 16 vCPUs (Intel Xeon).", "Of these, the runs added for the analysis of the shells (methods run: r²SCAN+rVV10) used 55 vCPU-minutes.", "Of these, the runs added for the analysis of the Fermi level (methods run: r²SCAN+rVV10) used 89 vCPU-minutes.", "A calculation may also rest on runs that weren't added for it."]}}